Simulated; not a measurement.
{"formula": "Cr3C2", "space_group": "Pnma", "property": "relaxed structure and ground state", "method": {"name": "r²SCAN", "program": "dft", "in_general": "The crystal is relaxed with density functional theory in a plane-wave PAW code, using r²SCAN, a meta-GGA functional, with spin. DFT starts from a learned potential's guess (PET-MAD or PET-OMat) where that lies near the starting structure, and from the starting structure too where the guess goes far. A few collinear magnetic orders are tried wherever a moment survives, and the relaxation keeps the starting symmetry unless such an order lowers it. All this is at 0 K, for perfectly ordered crystals, without zero-point energy, spin–orbit coupling, a Hubbard U or long-range dispersion forces.", "caveats": ["In our tests r²SCAN made most magnetic metals' net moments too large, a few by over half. A weak moment can be several times too large, and even a large one may not be real.", "r²SCAN puts the magnetic metals Cr, Fe and Co too low in energy beside many of their compounds, so one that has been made can seem unstable, most of all where that element is among its competing phases. In our tests, the formation energies of CoSb, Co₂P, Zr₂Co, HfCo₂, FeGe, FeSi and Cr₃Si lay about 0.1 to 0.2 eV per atom above measured ones, but those of Pt's alloys with Cr or Fe (CrPt₃, FePt, FePt₃ and Fe₃Pt) lay about as far below."]}, "notes": ["r²SCAN puts the magnetic metals Cr, Fe and Co too low in energy beside many of their compounds, so one that has been made can seem unstable, most of all where that element is among its competing phases. In our tests, the formation energies of CoSb, Co₂P, Zr₂Co, HfCo₂, FeGe, FeSi and Cr₃Si lay about 0.1 to 0.2 eV per atom above measured ones, but those of Pt's alloys with Cr or Fe (CrPt₃, FePt, FePt₃ and Fe₃Pt) lay about as far below.", "In our tests r²SCAN made most magnetic metals' net moments too large, a few by over half. A weak moment can be several times too large, and even a large one may not be real."], "values": {"volume_Å3_per_atom": 8.91, "density_g_per_cm3": 6.71, "formation_energy_eV_per_atom": -0.004, "cohesive_energy_eV_per_atom": 5.14, "band_gap_eV": 0.0, "magnetic_order": "antiferromagnetic", "net_spin_moment_μB_per_formula_unit": 0.0, "largest_atomic_spin_moment_μB": 1.64}, "structure": {"cell": {"a": 5.544, "b": 2.795, "c": 11.504}, "sites": [["Cr", "4c", 0.0233, 0.25, 0.0971], ["Cr", "4c", 0.181, 0.25, 0.7269], ["Cr", "4c", 0.3674, 0.25, 0.9303], ["C", "4c", 0.0982, 0.25, 0.294], ["C", "4c", 0.2338, 0.25, 0.5461]], "relaxed_in": "r²SCAN", "starting_structure": "a measured one from the Crystallography Open Database", "before_relaxation": {"space_group": "Pnma", "cell": {"a": 5.533, "b": 2.829, "c": 11.472}, "sites": [["Cr", "4c", 0.0163, 0.25, 0.0983], ["Cr", "4c", 0.1808, 0.25, 0.7265], ["Cr", "4c", 0.3691, 0.25, 0.9313], ["C", "4c", 0.0993, 0.25, 0.2939], ["C", "4c", 0.2404, 0.25, 0.5469]]}}, "measured": ["Measured at an unlisted temperature: a = 5.533 Å, b = 2.829 Å and c = 11.472 Å (Acta Chemica Scandinavica, 1969; COD 9009906). The relaxed volume is 0.7% smaller. In the measured cell, the relaxed fractional coordinates put every atom within 0.05 Å of its measured place."], "notes_on_the_results": {"notes": ["Relaxed Cr₃C₂: space group Pnma, 20 atoms in the primitive cell, 8.91 Å³ per atom, 6.71 g/cm³", "Neighbours: Cr1 has 5 C (2 at 2.03, 2 at 2.30 and 1 at 2.67 Å, the nearest two 87° apart) and 11 Cr at 2.60 to 2.80 Å. Cr2 has 5 C (2 at 2.01 and 3 at 2.10 Å) and 10 Cr at 2.51 to 2.82 Å. Cr3 has 5 C (2 at 2.01, 1 at 2.05 and 2 at 2.11 Å) and 9 Cr at 2.51 to 2.80 Å. C1 has 8 Cr (7 at 2.01 to 2.30 and 1 at 2.67 Å). C2 has 7 Cr at 2.01 to 2.30 Å.", "Formation energy: −0.004 eV per atom, from antiferromagnetic bcc Cr (space group Im-3m) and graphite (space group P6_3/mmc).", "Cohesive energy: 5.14 eV per atom, from free atoms. The elements' own are Cr 3.49, C 7.61.", "Magnetism: antiferromagnetic, with no net moment. Spins are parallel out to 2.56 Å, and opposed in all of the Cr3–Cr3 pairs at 2.59 Å and in all of the Cr1–Cr3 pairs at 2.60 Å. The spins form alternating (010) layers, 1.4 Å apart. The moments within atomic spheres, whose radii are about 0.4 of each atom's shortest bond and so grow with it, are Cr1 ±1.64, Cr2 ±0.70, Cr3 ±0.86, C1 ±0.08, C2 ±0.08 μB.", "This is the lowest state found from 77 collinear starts. On one structure close to the final one, rougher runs with fewer k-points give the states these energies in meV per Cr, by the share of pairs that are opposed: this order (none of Cr2–Cr3 at 2.56 Å, all of Cr3–Cr3 at 2.59 Å and all of Cr1–Cr3 at 2.60 Å), −72; all of Cr2–Cr3 at 2.56 Å, all of Cr3–Cr3 at 2.59 Å and all of Cr1–Cr3 at 2.60 Å, −48; none of Cr2–Cr3 at 2.56 Å, none of Cr3–Cr3 at 2.59 Å and all of Cr1–Cr3 at 2.60 Å (0.4 to 1.2 μB on Cr), −22; parallel (0.1 μB on Cr), 0. With each relaxed and with the full k-points, this state lies 50 meV per Cr below the state without moments. The list leaves out further states, from −0.1 up.", "Band gap (r²SCAN): none, so it is a metal. The density of states at the Fermi level, averaged over about 0.1 eV, is 0.47 per eV per atom."]}, "run_times": {"this_calculation": ["r²SCAN single point, 3 runs (20 atoms): from 35 s (200 k-points, light settings) to 2.5 min (48 k-points, spin-polarised) on 4 vCPUs, summing to 4.8 min.", "r²SCAN single point, 80 runs: from 19 s (20 atoms, 180 k-points, spin-polarised, light settings) to 10 min (40 atoms, 100 k-points, spin-polarised, light settings) on 16 vCPUs, summing to 2.9 h.", "r²SCAN relaxation, 6 runs (20 atoms): from 72 s (252 k-points, 7 steps) to 18 min (200 k-points, spin-polarised, 12 steps) on 16 vCPUs, summing to 42 min.", "r²SCAN relaxation, with its SCF unconverged (20 atoms, 200 k-points, spin-polarised, 2 steps): 4.7 min on 16 vCPUs (AMD EPYC).", "r²SCAN single point with band energies (20 atoms, 504 k-points, bands at 233 k-points, spin-polarised): 6.8 min on 16 vCPUs (Intel Xeon).", "Together these used 61 vCPU-hours."]}}